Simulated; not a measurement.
{"formula": "La21Fe8C12Sb7", "space_group": "Fm-3m", "property": "orbital make-up of the electronic states", "method": {"name": "r²SCAN, with Löwdin's projections of the states", "program": "our DFT code", "known_error": "In our tests on 61 crystals, our DFT code and VASP agreed within 0.05 eV on a centre and 1 point on a share nine times in ten, but another choice of orbitals often changes a share by 10 to 60% of itself, and typically moves a centre by 0.1 eV, or by 0.3 for an early metal's d and 0.7 for a metal's p."}, "notes": ["Our DFT code projects the states on free atoms' orbitals, made orthogonal by Löwdin's method, and our own script averages over energy, so counts and shares are approximate.", "A shell's centre is the mean energy of the middle 80% of its filled states, over all its element's atoms, and its marks are the means around their 10% and 90% points. Its count includes its share of the bonds, so a formally empty shell has one too.", "Energies are from the Fermi level, and states are counted down to −12 eV, or −17 for La 5d, C 2p, Sb 5s and Sb 5p. A shell may have gaps between its marks, so its centre is a mean and needn't be a level. Weight in a distant band can pull a mark far out, and the centre too.", "Densities of states are of both spins, and are converged to about 5%, except beside narrow peaks and in dips. Those at the Fermi level are averaged over about 0.1 eV, so beside a steep edge they take in its tail.", "The rest of the states lies in shells that aren't named, such as most elements' outer s, or in no orbital, as between the atoms. Most metals' empty p shells aren't projected on, so their neighbours' counts and shares take in part of that weight.", "The d shell of La is wide enough to take in part of the neighbours' states, so its weight in the filled states and at the Fermi level can be too high.", "The f shell of La is empty in the free atom, so its count is mixed in from other states, and its weight in the filled states and at the Fermi level depends much on the projection.", "These states are calculated without spin–orbit coupling, which would split Sb 5p.", "The remaining notes are on the crystal's structure and ground state.", "r²SCAN puts the magnetic metals Cr, Fe and Co too low in energy beside many of their compounds, so one that has been made can seem unstable, most of all where that element is among its competing phases.", "r²SCAN can give a metal moments that are too large, or that the real one lacks, and can choose the wrong order."], "caution": "The crystal's structure or ground state is in some doubt; see the notes after the results.", "values": {"filled_shells": {"La 5d": {"electrons_per_atom": 2.1, "centre_eV": -2.09, "lower_mark_eV": null, "upper_mark_eV": -0.3}, "La 4f": {"electrons_per_atom": 0.2, "centre_eV": -1.77, "lower_mark_eV": -5.6, "upper_mark_eV": -0.2}, "Fe 3d": {"electrons_per_atom": 6.6, "centre_eV": -2.6, "lower_mark_eV": -4.8, "upper_mark_eV": -0.5}, "C 2p": {"electrons_per_atom": 3.2, "centre_eV": -3.03, "lower_mark_eV": -4.6, "upper_mark_eV": -1.2}, "Sb 5s": {"electrons_per_atom": 1.5, "centre_eV": -9.05, "lower_mark_eV": -9.5, "upper_mark_eV": -7.8}, "Sb 5p": {"electrons_per_atom": 3.7, "centre_eV": -2.3, "lower_mark_eV": -3.2, "upper_mark_eV": -1.0}}, "states_at_the_fermi_level_per_eV_per_atom": 0.44, "mean_states_per_eV_per_atom_in_ranges_from_the_fermi_level": {"−1.5 to 0 eV": 0.68, "−0.3 to 0 eV": 0.62, "0 to 0.3 eV": 0.4, "0 to 1.5 eV": 0.77}, "shares_at_the_fermi_level_percent": {"La 5d": 39, "Fe 3d": 28, "C 2p": 9, "Sb 5p": 8, "La 4f": 7, "the rest": 8}, "states_at_the_fermi_level_per_eV_per_atom_of_its_element": {"La 5d": 0.4, "La 4f": 0.072, "Fe 3d": 0.74, "C 2p": 0.16, "Sb 5s": 0.01, "Sb 5p": 0.24}}, "structure": {"cell": {"a": 16.534}, "sites": [["La", "4a", 0, 0, 0], ["La", "32f", 0.367, 0.367, 0.367], ["La", "48h", 0, 0.1722, 0.1722], ["Fe", "32f", 0.1953, 0.1953, 0.1953], ["C", "48g", 0.1096, 0.25, 0.25], ["Sb", "4b", 0.5, 0.5, 0.5], ["Sb", "24e", 0.2724, 0, 0]], "relaxed_in": "r²SCAN", "starting_structure": "a measured one from the Crystallography Open Database"}, "ground_state": {"method": "r²SCAN", "program": "our DFT code", "energy_above_hull_meV_per_atom": 30, "magnetic_order": "antiferromagnetic"}, "notes_on_the_results": {"notes": ["Part of La 5d lies far down, among the s bands, which pull its lower mark down to −7.3 eV, so that isn't given as a value.", "Within 1.5 eV of the Fermi level the density of states, per eV and atom and averaged over about 0.1 eV, is highest (1.43) at the upper end of that range. Within 1.5 eV of the Fermi level it is lowest (0.40) at +0.10 eV.", "The remaining notes are on the crystal's structure and ground state.", "In its magnetic order, a distortion shifts atoms by up to 0.02 Å, which is averaged out in the structure that is given."]}, "run_times": {"this_property": ["Our DFT code, r²SCAN single point with density of states (96 atoms, 3×3×3 k-mesh, 144-point k-mesh for the density of states, spin-polarised): 2.6 h on 16 vCPUs (AMD EPYC)."]}}